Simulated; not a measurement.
{"fragment": "TaI3", "formula": "TaI3", "face": "Al₃Ta(110)", "about": "Part of a network of reactions for the thermal atomic layer deposition of Al3Ta on itself. The slab was cut from the crystal at rev-vdW-DF2's lattice (a = 3.846, c = 8.550 Å), and is 8.1 Å thick, with its lowest 57% of atoms held and Al outermost. In rev-vdW-DF2 it had the lowest surface energy of 23 endings of 9 low-index faces that aren't polar, each in its smallest cell, at chemical potentials midway between those of the film's equilibria with its two neighbouring solids. In rev-vdW-DF2's tests of this slab with Cl, CO and an adatom, a finer k-mesh than the energies' moved an energy of adsorption by up to 0.01 eV (0.7%), a wider cell (where the site was the same) by 0.01 eV (0.6%), and more held layers by 0.04 eV (2.3%), where the percentages are of those energies' mean size.", "method": "Plane-wave PAW DFT. rev-vdW-DF2 made the structures and vibrations, from starts that learned potentials proposed, and r²SCAN+rVV10, optB88-vdW and RPBE are single points on those structures. optB88-vdW is close kin to rev-vdW-DF2, so their agreement shows little, and RPBE has no dispersion, so it binds large fragments too weakly. A star marks what is adsorbed. Each fragment is alone in its cell on a clean face, where a film that grows is crowded and rough. Energies are electronic, with no zero-point energy unless they say so. The slab is Al66Ta18, with its lowest 48 atoms held, in a cell of 1.40 nm² by 25 Å, with a dipole correction. Its k-mesh is 2×2 shifted for structures and 3×3 for energies, which are extrapolated from a Gaussian smearing of 0.2 eV. Each energy had a search for lower electronic states. rev-vdW-DF2's also tested for a magnet, and the other methods have spin only where it found one. Free molecules and solids were relaxed in rev-vdW-DF2 too, in cells and meshes of their own, and each method has one cutoff for them and the slab. Atoms count as bonded within 1.22 times the sum of their covalent radii plus 0.1 Å, and hollows of different stacking aren't told apart. Wavenumbers are with the slab held still, so by the reduced mass the stretch of a bond to one of its atoms is too low, by up to about half where that atom is much the lighter.", "search": "The learned potential PET-MAD relaxed 112 starts, which were made by docking it at random sites. It then tried 64 changes to the lowest. Another learned potential relaxed 144 more starts. DFT relaxed 5 of the proposed structures.", "known_errors": ["Against 9 binding energies of H, O and small molecules on Ru, Rh and Ir, derived from measurements, the mean absolute error was 0.33 eV (29% of the mean size) in rev-vdW-DF2, 0.49 (43%) in r²SCAN+rVV10, 0.33 (29%) in optB88-vdW and 0.29 (25%) in RPBE. In rev-vdW-DF2, all of them were too strong. RPBE's error is mostly that of NH₃ and two alkanes, which it binds too weakly or not at all. In rev-vdW-DF2, 7 differences between them of over 0.2 eV (0.61 on average) were 25% off, and 100% had the right sign. So rev-vdW-DF2 missed our pass mark (0.2 eV and 25%, with differences under 50% off and 85% right in sign). Trends between faces are barely tested. No measured case had a halogen, a precursor or a large ligand, or was on Mo or a compound.", "In all 26 whole reactions that were checked against tabulated enthalpies (of metal halides, carbonyls and RuO₄), all four methods put the way from the gaseous precursor to the film too far uphill, by a mean 1.6 to 1.9 eV a molecule (47% to 57% of the mean size). Their spread doesn't show this error, and how it's shared among the steps is unknown.", "A random 75 early fragments were searched again, about three times as hard and from another seed. In rev-vdW-DF2 that found a state over 0.1 eV lower (3% of a mean formation energy) in 6 of them, by at most 0.8 eV. The larger ones among them had had about 50 to 65 starts on PET-MAD, where later ones have 112."], "first_starts_that_became_something_else_on_PET-MAD": {"TaI2* + I*": 6}, "adsorption_energy_eV": {"reaction": "TaI3(g) → TaI3*", "unpaired_electrons_in_the_gas": 2, "rev-vdW-DF2": -4.72, "r²SCAN+rVV10": -4.48, "optB88-vdW": -4.62, "RPBE": -3.27, "range": "1.45 eV, 34% of their mean size (0.24 eV without RPBE)", "signs": "agree"}, "formation_energy_eV": {"reaction": "Ta(solid) + 3 HI(g) → TaI3* + 1.5 H2(g)", "rev-vdW-DF2": -4.3, "r²SCAN+rVV10": -4.41, "optB88-vdW": -4.47, "RPBE": -3.26, "range": "1.21 eV, 29% of their mean size (0.17 eV without RPBE)", "signs": "agree"}, "desorption": {"about": "Whole, by detailed balance with an ideal gas, assuming that every collision sticks with no barrier, on 15 sites a nm². It may react sooner. The adsorbate's atoms vibrate harmonically on a rigid slab, with imaginary modes and those under 50 cm⁻¹ raised to that, which understates the entropy of what is loosely bound.", "°C": [200, 300, 400], "rev-vdW-DF2_zero_point_change_on_adsorbing_eV": 0.02, "free_energy_of_adsorption_at_10_Pa_eV": {"rev-vdW-DF2": [-3.23, -2.94, -2.64], "r²SCAN+rVV10": [-3.0, -2.7, -2.41], "optB88-vdW": [-3.13, -2.84, -2.55], "RPBE": [-1.78, -1.48, -1.19]}, "log10_rate_constant_per_s": {"rev-vdW-DF2": [-30.9, -22.3, -16.3], "r²SCAN+rVV10": [-28.4, -20.3, -14.6], "optB88-vdW": [-29.9, -21.5, -15.6], "RPBE": [-15.4, -9.5, -5.5], "range": [15.5, 12.8, 10.8], "range_without_RPBE": [2.5, 2.0, 1.7]}}, "in_rev-vdW-DF2": {"bonded": "Ta to 4 Al and 1 Ta; I to 2 Al; I to 1 Al (×2)", "bonds_to_the_slab_Å": {"Ta1–Ta(s)": [2.65], "Ta1–Al(s)": [2.74, 2.74, 2.96, 2.97], "I2–Al(s)": [2.94, 2.95], "I3–Al(s)": [3.18], "I4–Al(s)": [3.2]}, "own_bonds_Å": {"Ta1–I2": 2.99, "Ta1–I3": 2.8, "Ta1–I4": 2.8}, "bader_charge_e": -1.19, "bader_charges_e": {"Ta1": 0.42, "I2": -0.59, "I3": -0.51, "I4": -0.51}, "work_function_eV": {"clean": 4.01, "with_it": 4.56}, "d_band_centre_of_the_bonded_atoms_when_clean_eV": 0.47, "largest_move_of_a_slab_atom_Å": 0.16, "wavenumbers_cm-1": "21 26 32 44 50 57 64 80 101 130 160 162", "poses_and_their_eV_above_it_on_the_structures_mesh": [["Ta to 4 Al and 1 Ta; I to 2 Al; I to 1 Al (×2)", 0.0], ["Ta to 4 Al and 1 Ta; I to 1 Al (×2); I to 2 Al", 0.0]], "structure_Å": "Ta1 0.00 0.00 1.34; I2 -0.01 2.68 2.67; I3 -2.34 -0.56 2.77; I4 2.34 -0.56 2.77; Ta(s) -0.01 0.19 -1.31; Al(s) 1.34 -2.07 0.14; Al(s) -1.41 2.31 0.10; Al(s) -1.36 -2.06 0.14; Al(s) 1.38 2.31 0.10"}, "run_times": ["a search for a fragment's poses with the learned potential PET-MAD (88 atoms): 414 s on 16 vCPUs (Intel Xeon).", "relaxations with a learned potential, and not DFT (88 atoms): 24 s on one shared H100.", "rev-vdW-DF2 relaxation of a slab, 6 runs (84 to 88 atoms): 35 to 367 s each on 16 vCPUs (AMD EPYC, Intel Xeon).", "rev-vdW-DF2 single point on a slab, with a search for lower electronic states, 3 runs (84 to 88 atoms): 18 to 240 s each on 16 vCPUs (AMD EPYC).", "r²SCAN+rVV10 single point on a slab, with a search for lower electronic states, 2 runs (84 to 88 atoms): 126 to 246 s each on 16 vCPUs (AMD EPYC, Intel Xeon).", "optB88-vdW single point on a slab, with a search for lower electronic states, 2 runs (84 to 88 atoms): 29 to 76 s each on 16 vCPUs (AMD EPYC, Intel Xeon).", "RPBE single point on a slab, with a search for lower electronic states, 2 runs (84 to 88 atoms): 28 to 36 s each on 16 vCPUs (AMD EPYC).", "rev-vdW-DF2 force constants of an adsorbate by finite differences in the DFT code (88 atoms): 309 s on 16 vCPUs (AMD EPYC)."]}